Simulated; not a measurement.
{"property": "segregation of a dopant, solute or vacancy to a planar fault", "host": "Ir", "host_structure": "fcc", "fault": "coherent twin boundary on (1 1 1)", "guest": "W on a site of Ir", "series": ["Guests on sites of Ir at the coherent twin boundary on (1 1 1) in fcc Ir"], "definition": "A segregation energy is that of the cell with the guest at a site, less that with it at the reference, 8.9 Å from the fault's middle. A negative one means that the fault binds the guest.", "method": "r²SCAN, with plane waves and PAW, in a fixed periodic cell of 192 sites, in which the faults lie 18 Å apart and the guest 9.4 Å from its images. The learned potential PET-MAD, which knows no charge, relaxed 15 starts, with the guest or its neighbours pushed off each site. r²SCAN relaxed every atom, from each ideal site, keeping each start's symmetry. The plane waves faded out smoothly about a cutoff of 570 eV, with Gaussian smearing of 0.2 eV, and energies are taken to zero width. It was relaxed on 4×4×1 k-points, and its energy is on 7×7×2. The DFT code's search for lower electronic states ran on each final structure, on the coarser mesh, and included magnetic ones. PBEsol and RPBE repeated the main sites as single points on r²SCAN's structures, at 330 and 330 eV. The structures were scaled by 0.996 for PBEsol and 1.011 for RPBE, which brings the pure host to that functional's own volume. There is no spin–orbit coupling, and no vibration or temperature. Neighbours are listed out to 3.32 Å, or to 1.22 times the nearest one's distance if that is more.", "known_errors": "No segregation energy has been checked directly. The changes that they imply in an intrinsic fault's energy missed their check against four measured alloys of Cu and Ag, with 5 to 10% of solute: all fell, as measured, but the median error was 75% (8 mJ/m²), and the three of Cu fell too far. Wider or longer cells, or denser k-meshes, moved the energies of ten substitutional solutes in nonmagnetic elemental metals by 0.005 eV (5%) on average, and at most by 0.02. Larger cells weren't tried in compounds. A search with three times the starts and no symmetry changed one of 13 cases drawn at random, none of them an interstitial, by over 0.01 eV. That was Ni in TiN, by 0.06, which can leave its site in several directions. A metal's expansion is an estimate, corrected by the finer mesh's stress and a guessed stiffness, and can differ by 0.05 Å from its relaxed structure's.", "doubts": ["Some of these results are doubtful; see the notes after them."], "segregation_energy_on_the_site_nearest_the_fault's_middle_eV": {"r2SCAN": -0.11, "PBEsol": -0.106, "RPBE": -0.097}, "agreement": "The methods agree on the sign. They span 0.013, or 12% of their mean size.", "lowest_site_near_the_fault": {"height_ang": -2.23, "segregation_energy_eV": {"r2SCAN": -0.139, "PBEsol": -0.126, "RPBE": -0.118}}, "sites": [{"height_ang": 0.0, "segregation_energy_eV": {"r2SCAN": -0.11, "PBEsol": -0.106, "RPBE": -0.097}, "r2SCAN": {"without_the_guest": {"stacking": "hexagonal", "neighbours_ang": "6 Ir at 2.719, 6 Ir at 2.727", "bader_charge_e": -0.02}, "neighbours_ang": "6 Ir at 2.695, 6 Ir at 2.714", "move_off_the_site_ang": 0.0, "bader_charge_e": 1.35, "segregation_on_the_coarser_mesh_eV": -0.126}}, {"height_ang": -2.23, "segregation_energy_eV": {"r2SCAN": -0.139, "PBEsol": -0.126, "RPBE": -0.118}, "r2SCAN": {"without_the_guest": {"stacking": "cubic", "neighbours_ang": "3 Ir at 2.710, 6 Ir at 2.719, 3 Ir at 2.727", "bader_charge_e": 0.01}, "neighbours_ang": "6 Ir at 2.696, 3 Ir at 2.701, 3 Ir at 2.721", "move_off_the_site_ang": 0.03, "bader_charge_e": 1.37, "segregation_on_the_coarser_mesh_eV": -0.12}}, {"height_ang": -4.44, "segregation_energy_eV": {"r2SCAN": 0.009}, "r2SCAN": {"without_the_guest": {"stacking": "cubic", "neighbours_ang": "3 Ir at 2.710, 9 Ir at 2.720", "bader_charge_e": 0.0}, "neighbours_ang": "9 Ir at 2.698, 3 Ir at 2.706", "move_off_the_site_ang": 0.0, "bader_charge_e": 1.37, "segregation_on_the_coarser_mesh_eV": 0.007}}, {"height_ang": -6.66, "segregation_energy_eV": {"r2SCAN": 0.035}, "r2SCAN": {"without_the_guest": {"stacking": "cubic", "neighbours_ang": "12 Ir at 2.720", "bader_charge_e": 0.0}, "neighbours_ang": "9 Ir at 2.700, 3 Ir at 2.710", "move_off_the_site_ang": 0.0, "bader_charge_e": 1.36, "segregation_on_the_coarser_mesh_eV": 0.044}}, {"height_ang": -8.88, "role": "the reference", "stands_at_eV": 0.0, "r2SCAN": {"without_the_guest": {"stacking": "cubic", "neighbours_ang": "12 Ir at 2.719", "bader_charge_e": 0.0}, "neighbours_ang": "6 Ir at 2.699, 6 Ir at 2.705", "move_off_the_site_ang": 0.0, "bader_charge_e": 1.36}}], "change_in_the_fault's_energy_for_each_percent_of_those_sites_mJ_per_m2": {"about": "It's an estimate for dilute guests spread at random, with no segregation. One part sums the energies on the 5 atomic planes of Ir nearest the fault, and is uncertain by about 4.4, from the reference alone. The other is from the fault's own stress, as each per cent changes the lattice by +0.031%, taken as alike along all axes.", "r2SCAN": -9.6, "its_parts": {"from_the_sites": -9.3, "from_the_lattice": -0.3}}, "relaxation_volume_at_the_reference_from_the_cell's_pressure_r2SCAN_ang3": 1.3, "clean_fault_r2SCAN": {"energy_mJ_per_m2": 203, "expansion_along_the_normal_ang": 0.0, "volume_for_each_site_ang3": 14.22}, "perfect_crystal_r2SCAN": {"space_group": "Fm-3m (225)", "unstrained_cell_to_which_the_indices_refer": {"a_ang": 3.845, "b_ang": 3.845, "c_ang": 3.845, "alpha": 90.0, "beta": 90.0, "gamma": 90.0}, "bulk_modulus_at_fixed_shape_and_sites_GPa": 377}, "structures_r2SCAN": {"about": "The atoms are those nearest the guest, in Å from it, with z along the fault's normal.", "cell_ang": [[8.157, -4.709, 0.0], [0.0, 9.419, 0.0], [0.0, 0.0, 35.528]], "at_a_height_of_0.0_ang": ["W 0.000 0.000 0.000", "Ir -1.347 0.778 -2.201", "Ir -1.347 0.778 2.201", "Ir 0.000 -1.556 -2.201", "Ir 0.000 -1.556 2.201", "Ir 1.347 0.778 -2.201", "Ir 1.347 0.778 2.201", "Ir 1.356 2.351 0.000", "Ir 2.714 -0.001 0.000", "Ir -1.358 -2.350 0.000", "Ir 1.358 -2.350 0.000", "Ir -2.714 -0.001 0.000", "Ir -1.356 2.351 0.000", "Ir -2.723 -1.572 -2.231", "Ir -2.723 -1.572 2.231", "Ir 2.723 -1.572 -2.231", "Ir 2.723 -1.572 2.231", "Ir 0.000 3.144 -2.231", "Ir 0.000 3.144 2.231", "Ir -1.357 -0.784 -4.431", "Ir -1.357 -0.784 4.431", "Ir 0.000 1.567 -4.431", "Ir 0.000 1.567 4.431", "Ir 1.357 -0.784 -4.431", "Ir 1.357 -0.784 4.431", "Ir 4.078 2.354 0.000", "Ir 0.000 -4.709 0.000", "Ir -4.078 2.354 0.000", "Ir 4.075 0.787 -2.231", "Ir 4.075 0.787 2.231"], "at_the_reference": ["W 0.000 0.000 0.000", "Ir 1.350 2.338 0.000", "Ir 2.699 0.000 0.000", "Ir -1.350 -2.338 0.000", "Ir 1.350 -2.338 0.000", "Ir -2.699 0.000 0.000", "Ir -1.350 2.338 0.000", "Ir 1.352 0.781 -2.209", "Ir -1.352 -0.781 2.209", "Ir 1.352 -0.781 2.209", "Ir 0.000 -1.561 -2.209", "Ir 0.000 1.561 2.209", "Ir -1.352 0.781 -2.209", "Ir 2.723 1.572 2.222", "Ir -2.723 -1.572 -2.222", "Ir 0.000 -3.144 2.222", "Ir 2.723 -1.572 -2.222", "Ir -2.723 1.572 2.222", "Ir 0.000 3.144 -2.222", "Ir -4.078 -0.787 2.220", "Ir 2.721 3.138 -2.220", "Ir -2.721 -3.138 2.220", "Ir 4.078 0.787 -2.220", "Ir 4.078 2.355 0.000", "Ir -1.357 -3.925 -2.220", "Ir 0.000 4.709 0.000", "Ir 2.721 -3.138 2.220", "Ir 1.357 -3.925 -2.220", "Ir 4.078 -0.787 2.220", "Ir -4.078 0.787 -2.220"]}, "notes_on_the_results": {"doubts": ["The two farthest sites differ by 0.035 eV, or 25% of the largest energy near the fault, so the reference is that uncertain."]}, "run_times": ["r²SCAN relaxation of the perfect crystal, in the DFT code (1 atoms): 14 s on 8 vCPUs (AMD EPYC).", "r²SCAN relaxation of a fault, with single points of it and of the perfect crystal, in the DFT code, in which at least one calculation stopped for want of memory (16 atoms): 831 s on 16 vCPUs (AMD EPYC).", "a search of a guest's sites and forms on the learned potential PET-MAD (192 atoms): 95 s on 16 vCPUs (Intel Xeon).", "r²SCAN runs of the wide cell without a guest, in the DFT code (192 atoms): 138 s on 16 vCPUs (AMD EPYC).", "r²SCAN runs of the wide cell without a guest, in the DFT code (192 atoms): 569 s on 32 vCPUs (AMD EPYC).", "r²SCAN relaxation and single point of a guest at one site, in the DFT code, 5 runs (192 atoms): 2,132 to 2,914 s each on 32 vCPUs (AMD EPYC).", "PBEsol search for the perfect crystal's volume, in the DFT code (1 atoms): 5 s on 8 vCPUs (AMD EPYC).", "PBEsol single points on r²SCAN's structures, in the DFT code, 3 runs (192 atoms): 1,025 to 1,885 s each on 16 vCPUs (AMD EPYC, Intel Xeon).", "RPBE search for the perfect crystal's volume, in the DFT code (1 atoms): 4 s on 8 vCPUs (AMD EPYC).", "RPBE single points on r²SCAN's structures, in the DFT code, 3 runs (192 atoms): 923 to 1,998 s each on 16 vCPUs (AMD EPYC, Intel Xeon)."]}